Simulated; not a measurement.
{"formula": "Rb2Co3S4", "space_group": "Ibam", "property": "band gap and magnetic moments under pressure", "method": {"name": "r²SCAN, from cells of slightly less and more volume with the shape and atoms relaxed, at 0 K", "program": "dft", "known_error": "In our tests of r²SCAN on nine mostly stiff crystals without moments, the gap's dE/d ln V was on average 1.0 eV from the measured one and its dE/dP 7 meV per GPa, though a soft crystal's error per GPa can be many times that, and those tests say nothing of a magnet's slopes."}, "notes": ["The remaining notes are on the crystal's structure and ground state.", "r²SCAN's large moments can open a gap in a chalcogenide or pnictide of Fe, Co or Ni that is really a metal, as FeSe is, though a real gap may also be over twice as wide.", "r²SCAN can choose the wrong magnetic order, or give one to a crystal that really has none."], "caution": "The crystal's structure or ground state is in some doubt; see the notes after the results.", "structure": {"cell": {"a": 5.568, "b": 11.051, "c": 13.331}, "sites": [["Rb", "8j", 0.2339, 0.3786, 0], ["Co", "4a", 0, 0, 0.25], ["Co", "8g", 0, 0.2656, 0.25], ["S", "16k", 0.2242, 0.1314, 0.1557]], "relaxed_in": "r²SCAN", "starting_structure": "a calculated one from the Materials Project"}, "values": {"gap_slope_with_pressure_meV_per_GPa": -59.4, "gap_slope_with_log_volume_eV": 1.99, "least_direct_gap_slope_with_log_volume_eV": 1.81, "log_moment_slope_with_log_volume": 0.32, "hydrostatic_bulk_modulus_GPa": 33.6}, "ground_state": {"method": "r²SCAN", "program": "dft", "energy_above_hull_meV_per_atom": 0, "band_gap_eV": 0.96, "magnetic_order": "antiferromagnetic"}, "notes_on_the_results": {"notes": ["With 2% less and more volume (steps of 0.02 in ln V), and the shape and atoms relaxed, in the same magnetic order, the pressure changes by +0.70 and −0.64 GPa, which is a bulk modulus of 33.6 GPa. Each 1% of volume changes a by 0.31%, b by 0.27% and c by 0.42%.", "The r²SCAN gap changes by −42 meV when squeezed and by +38 meV when stretched, so dE/d ln V is 1.99 eV and dE/dP is −59.4 meV per GPa.", "The least direct gap changes by −37 meV when squeezed and by +35 meV when stretched, so its dE/d ln V is 1.81 eV and its dE/dP is −54.0 meV per GPa.", "The integral of the spin density's size, which is 0.84 μB per atom, changes by −0.67% when squeezed and by +0.62% when stretched, so d ln m/d ln V is 0.32.", "The remaining notes are on the crystal's structure and ground state.", "Learned potentials relaxed some other structures of this formula and put them higher, and DFT didn't calculate them, so one may still be lower.", "A non-collinear magnetic order, of which none was calculated, is likely to be lower.", "In its magnetic order, a distortion strains the crystal by up to 0.4% and shifts atoms by up to 0.03 Å, which is averaged out in the structure that is given."]}, "run_times": {"this_property": ["r²SCAN relaxation in a fixed cell, 7 runs (36 atoms, 45 k-points, spin-polarised): from 50 s (2 steps) to 2.1 min (6 steps) on 16 vCPUs (AMD EPYC), summing to 9.3 min.", "r²SCAN single point with band energies, 3 runs (36 atoms, 45 k-points, bands at 26 k-points, spin-polarised): 49 to 71 s each on 16 vCPUs (AMD EPYC), summing to 2.9 min.", "Together these used 3.3 vCPU-hours."]}}